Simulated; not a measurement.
{"formula": "Ca2LaHfAs4", "space_group": "P2/m", "property": "relaxed structure and formation energy", "method": {"name": "r²SCAN+rVV10", "program": "dft"}, "notes": ["A learned potential took the relaxation's first steps, and DFT finished it. No distortion of lower symmetry was looked for, except any that an order of spins or orbitals brings, so the crystal may be unstable against one.", "The values with spin–orbit coupling rest on a further run, with no atom moved. All the others leave it out.", "The hull is built from a list of measured and predicted phases of these elements, in the same method. Most of those were relaxed by a learned potential and then loosely by DFT, which in a few left the potential's cell as it was.", "In our tests the cohesive energies of 22 transition metals missed by 0.4 eV per atom on average, and a compound carries its elements' errors in proportion.", "The states at the Fermi level are averaged over about 0.1 eV.", "A label such as Ca1 counts that element's sites, in the structure's order.", "Through its 6 As, Ca1 shares edges with 6 Ca, 4 La and 2 Hf, and corners with 6 Hf. Through its 6 As, Ca2 shares edges with 6 Ca, 2 La and 4 Hf, and corners with 6 La. Through its 6 As, La shares edges with 6 Ca, 2 La and 4 Hf, and corners with 6 Ca. Through its 6 As, Hf shares edges with 6 Ca, 4 La and 2 Hf, and corners with 6 Ca.", "Our list of phases has no other structure of this formula, so none was compared."], "values": {"formation_energy_eV_per_atom": -1.357, "energy_above_hull_meV_per_atom": 108, "cohesive_energy_eV_per_atom": 4.81, "band_gap_eV": 0.0, "states_at_fermi_level_per_eV_per_atom": 0.5, "unenhanced_sommerfeld_coefficient_mJ_per_K2_per_mol_of_atoms": 1.18, "density_g_per_cm3": 5.73, "volume_Å3_per_atom": 25.27, "magnetic_order": "none", "formation_energy_with_spin_orbit_eV_per_atom": -1.36, "band_gap_with_spin_orbit_eV": 0.0, "states_at_fermi_level_with_spin_orbit_per_eV_per_atom": 0.51, "dimensions_of_bonding": 3, "is_polar": false, "nearest_neighbours_Å": {"Hf–As": 2.75, "Ca–As": 2.91, "La–As": 2.97}, "neighbours": {"Ca1": "6 As (4 at 3.09 and 2 at 3.12 Å) [CaAs₆ octahedron, angles 84 to 96°]", "Ca2": "6 As at 2.91 Å [CaAs₆ octahedron, angles 83 to 97°]", "La": "6 As at 2.97 Å [LaAs₆ octahedron, angles 84 to 96°]", "Hf": "6 As (2 at 2.75 and 4 at 2.79 Å) [HfAs₆ octahedron, angles 85 to 95°]", "As1": "1 Hf at 2.75 Å, 3 Ca (2 at 2.91 and 1 at 3.12 Å) and 2 La at 2.97 Å", "As2": "2 Hf at 2.79 Å, 3 Ca (1 at 2.91 and 2 at 3.09 Å) and 1 La at 2.97 Å"}, "lowest_mixture_of_other_formulas": [{"formula": "CaHfAs2", "space_group": "R-3m", "share_of_atoms": 0.5, "formation_energy_eV_per_atom": -1.367, "structure_is_from": "Alexandria"}, {"formula": "CaAs", "space_group": "P-62m", "share_of_atoms": 0.25, "formation_energy_eV_per_atom": -1.292, "structure_is_from": "the Materials Project"}, {"formula": "LaAs", "space_group": "Fm-3m", "share_of_atoms": 0.25, "formation_energy_eV_per_atom": -1.834, "structure_is_from": "the Materials Project"}], "energy_above_that_mixture_meV_per_atom": 108}, "structure": {"cell": {"a": 7.179, "b": 4.114, "c": 7.237, "beta": 108.92}, "sites": [["Ca", "1a", 0, 0, 0], ["Ca", "1e", 0.5, 0.5, 0], ["La", "1f", 0, 0.5, 0.5], ["Hf", "1g", 0.5, 0, 0.5], ["As", "2m", 0.2713, 0, 0.7397], ["As", "2n", 0.2773, 0.5, 0.2719]], "relaxed_in": "r²SCAN+rVV10", "before_relaxation": {"source": "a calculated one from the Alexandria database", "space_group": "P2/m", "cell": {"a": 7.213, "b": 4.14, "c": 7.292, "beta": 108.89}, "sites": [["Ca", "1a", 0, 0, 0], ["Ca", "1e", 0.5, 0.5, 0], ["La", "1f", 0, 0.5, 0.5], ["Hf", "1g", 0.5, 0, 0.5], ["As", "2m", 0.2708, 0, 0.7387], ["As", "2n", 0.2776, 0.5, 0.2727]]}}, "notes_on_the_results": {"notes": ["The formation energy is relative to fcc Ca, double hcp La, hcp Hf and grey As.", "No moments survive from a start with parallel spins."], "on_the_method": {"known_error": "On compounds with a large volume per atom in our tests, it missed measured formation enthalpies by 0.06 eV per atom and volumes by 1.7% on average. Its competing phases and elements may have used any of our builds. Put on one zero, their energies agreed within 0.13 meV per atom in nine of ten, but about one magnetic run in fifty ended in another state."}}, "run_times": {"relaxation_and_ground_state": ["The learned potential PET-MAD, first guess at the structure, which DFT may not use (8 atoms): 9 s on 4 vCPUs (AMD EPYC).", "r²SCAN+rVV10 single point, 2 runs (8 atoms): 19 s (144 k-points, light settings) and 23 s (54 k-points, spin-polarised) on 4 vCPUs (Intel Xeon).", "r²SCAN+rVV10 single point, 2 runs (8 atoms): 11 s (144 k-points, spin-polarised, light settings) and 17 s (420 k-points) on 16 vCPUs (Intel Xeon).", "r²SCAN+rVV10 relaxation (8 atoms, 200 k-points, 4 steps): 24 s on 16 vCPUs (Intel Xeon).", "r²SCAN+rVV10 single point with band energies (8 atoms, 240 k-points, bands at 324 k-points): 18 s on 16 vCPUs (Intel Xeon).", "r²SCAN+rVV10 single point with density of states (8 atoms, 96 k-points, 768-point k-mesh for the density of states): 18 s on 16 vCPUs (Intel Xeon).", "r²SCAN+rVV10+SOC single point with density of states (8 atoms, 96 k-points, 768-point k-mesh for the density of states): 39 s on 16 vCPUs (Intel Xeon).", "Together these used 37 vCPU-minutes."]}}